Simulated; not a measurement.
{"formula": "Mg2Zn2Al", "space_group": "P4/mbm", "property": "relaxed structure and formation energy", "method": {"name": "r²SCAN", "program": "dft", "known_error": "On alloys and other crystals with few anions or none in our tests, it missed measured formation enthalpies by 0.05 eV per atom and volumes by 1.5% on average. Its competing phases and elements may have used any of our builds. Put on one zero, their energies agreed within 0.13 meV per atom in nine of ten, but about one magnetic run in fifty ended in another state."}, "notes": ["A learned potential took the relaxation's first steps, and DFT finished it. No distortion of lower symmetry was looked for, except any that an order of spins or orbitals brings, so the crystal may be unstable against one.", "The hull is built from a list of measured and predicted phases of these elements, in the same method. Most of those were relaxed by a learned potential and then loosely by DFT, which in a few left the potential's cell as it was.", "The states at the Fermi level are averaged over about 0.1 eV.", "The formation energy is relative to hcp Mg, hcp Zn and fcc Al.", "Our list of phases has no other structure of this formula, so none was compared."], "values": {"formation_energy_eV_per_atom": -0.044, "energy_above_hull_meV_per_atom": 62, "cohesive_energy_eV_per_atom": 2.04, "band_gap_eV": 0.0, "states_at_fermi_level_per_eV_per_atom": 0.34, "unenhanced_sommerfeld_coefficient_mJ_per_K2_per_mol_of_atoms": 0.8, "density_g_per_cm3": 3.79, "volume_Å3_per_atom": 18.08, "magnetic_order": "none", "dimensions_of_bonding": 3, "is_polar": false, "nearest_neighbours_Å": {"Zn–Zn": 2.48, "Zn–Al": 2.58, "Mg–Zn": 2.78}, "neighbours": {"Mg": "6 Zn (2 at 2.78 and 4 at 2.88 Å), 5 Mg (1 at 3.17 and 4 at 3.48 Å) and 4 Al at 3.21 Å", "Zn": "1 Zn at 2.48 Å, 2 Al at 2.58 Å and 6 Mg (2 at 2.78 and 4 at 2.88 Å)", "Al": "4 Zn at 2.58 Å and 8 Mg at 3.21 Å [cuboctahedron]"}, "lowest_mixture_of_other_formulas": [{"formula": "MgZn2", "space_group": "P6_3/mmc", "share_of_atoms": 0.4, "formation_energy_eV_per_atom": -0.165, "structure_is_from": "the Materials Project"}, {"formula": "Mg3Zn2Al", "space_group": "Fd-3m", "share_of_atoms": 0.4, "formation_energy_eV_per_atom": -0.094, "structure_is_by_analogy": true}, {"formula": "MgAl2", "space_group": "P6_3/mmc", "share_of_atoms": 0.2, "formation_energy_eV_per_atom": -0.012, "structure_is_from": "the Materials Project"}], "energy_above_that_mixture_meV_per_atom": 62}, "structure": {"cell": {"a": 6.615, "c": 4.13}, "sites": [["Mg", "4g", 0.1692, 0.6692, 0], ["Zn", "4h", 0.3675, 0.8675, 0.5], ["Al", "2b", 0, 0, 0.5]], "relaxed_in": "r²SCAN", "before_relaxation": {"source": "a calculated one from the Alexandria database", "space_group": "P4/mbm", "cell": {"a": 6.662, "c": 4.196}, "sites": [["Mg", "4g", 0.169, 0.669, 0], ["Zn", "4h", 0.3661, 0.8661, 0.5], ["Al", "2b", 0, 0, 0.5]]}}, "notes_on_the_results": {"notes": ["No lower state came from starting with parallel spins."]}, "run_times": {"relaxation_and_ground_state": ["The learned potential PET-MAD, first guess at the structure, which DFT may not use (10 atoms): 12 s on 4 vCPUs (AMD EPYC).", "r²SCAN single point, 5 runs (10 atoms): from 8 s (48 k-points, spin-polarised) to 13 s (504 k-points) on 4 vCPUs, summing to 52 s.", "r²SCAN relaxation (10 atoms, 192 k-points, 4 steps): 11 s on 4 vCPUs (AMD EPYC).", "r²SCAN relaxation (10 atoms, 504 k-points, 5 steps): 8 s on 16 vCPUs (AMD EPYC).", "r²SCAN single point with band energies (10 atoms, 250 k-points, bands at 138 k-points): 4 s on 16 vCPUs (AMD EPYC).", "Together these used 8.2 vCPU-minutes."]}}